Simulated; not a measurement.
{"material": "amorphous C₃₄Si₃₀N₁₉H₁₇ at 2.119 g/cm³", "nominal_atomic_percent": {"C": 34.0, "H": 17.0, "N": 19.0, "Si": 30.0}, "how_its_cells_were_made": "Learned potentials (NEPs) cooled 6 melts of about 113 atoms (starting temperature 3800 to 4000 K) at 8.2 to 8.8 K/ps, at the stated density. Of several coolings of each, the amorphous one of lowest energy was annealed by the learned potential PET-MAD. The amorphous ones were 6 from NEP89. VASP, in r²SCAN+rVV10 without spin, then relaxed each glass's atoms at 0 K. Springs hindered gas molecules from forming while it was hot. The density is an input. So fast a quench leaves far more dangling bonds than a real film has, and the composition may really crystallise or unmix.", "cell": "Number 4 of 6. One cell's values scatter about the glass's.", "atoms_in_the_cell": {"C": 38, "H": 19, "N": 21, "Si": 33}, "structure": {"method": "A learned potential's quench, last relaxed in r²SCAN+rVV10 by our DFT code.", "cubic_cell_side_angstrom": 10.996, "positions_angstrom": {"C": [[3.67, 9.05, 2.79], [4.87, 7.38, 5.39], [8.99, 10.66, 6.17], [5.69, 6.67, 2.43], [3.04, 4.46, 6.93], [3.74, 0.25, 6.55], [2.91, 6.96, 0.9], [10.16, 1.17, 8.42], [2.54, 6.99, 7.57], [10.84, 2.63, 2.2], [3.28, 1.26, 7.53], [9.15, 1.66, 0.49], [0.05, 4.15, 8.07], [5.67, 6.02, 9.78], [3.75, 2.03, 4.74], [1.03, 2.32, 10.48], [2.28, 5.76, 6.51], [7.54, 10.47, 6.64], [2.66, 0.96, 8.76], [0.91, 4.67, 3.34], [4.51, 0.62, 2.33], [7.89, 4.8, 6.75], [8.89, 9.61, 2.19], [5.05, 8.28, 6.49], [7.69, 8.89, 2.68], [2.32, 5.71, 0.74], [6.57, 10.98, 7.41], [1.79, 5.29, 10.49], [1.18, 1.78, 6.13], [1.7, 1.94, 9.23], [9.83, 2.16, 1.47], [5.91, 0.74, 2.58], [4.48, 6.43, 9.31], [7.32, 8.75, 3.98], [4.12, 0.78, 5.21], [5.46, 9.35, 0.32], [10.67, 3.97, 2.76], [6.32, 8.5, 10.92]], "H": [[9.19, 0.5, 5.49], [2.87, 4.25, 8.01], [6.81, 4.97, 6.66], [1.19, 4.07, 4.23], [5.75, 4.42, 4.16], [9.25, 10.35, 2.92], [6.3, 1.26, 3.46], [9.14, 1.51, 8.18], [2.67, 7.74, 0.18], [9.95, 4.18, 8.11], [4.13, 4.63, 6.88], [6.64, 0.34, 1.89], [8.7, 10.12, 1.24], [6.65, 0.93, 7.95], [8.13, 4.84, 7.81], [5.81, 5.15, 10.43], [8.22, 1.11, 0.58], [8.11, 3.8, 6.36], [0.54, 2.07, 5.29]], "N": [[9.99, 4.95, 10.71], [4.07, 9.42, 8.66], [10.97, 10.62, 10.85], [2.75, 10.3, 0.24], [8.26, 6.49, 1.23], [10.34, 7.91, 0.16], [1.44, 8.97, 9.32], [0.8, 9.31, 2.15], [10.92, 7.08, 7.77], [3.96, 3.8, 2.3], [10.25, 7.11, 2.97], [8.47, 6.96, 9.35], [1.65, 7.53, 4.39], [0.82, 9.85, 6.88], [7.81, 6.15, 4.2], [2.13, 10.38, 4.39], [8.52, 7.66, 6.5], [10.42, 5.79, 5.45], [9.77, 9.28, 8.65], [3.47, 5.93, 3.44], [9.48, 4.44, 2.79]], "Si": [[10.34, 8.42, 1.84], [4.99, 10.01, 7.25], [8.88, 6.01, 2.79], [3.82, 10.56, 3.84], [10.83, 9.12, 10.03], [9.35, 6.44, 10.82], [10.48, 1.19, 10.26], [3.1, 6.65, 5.04], [1.42, 1.9, 1.45], [3.56, 2.2, 2.81], [6.98, 7.59, 1.47], [1.18, 8.28, 7.75], [2.49, 4.82, 2.36], [1.87, 8.98, 3.45], [4.1, 10.13, 1.26], [6.32, 7.21, 4.15], [4.98, 5.02, 3.04], [1.81, 10.94, 5.98], [0.33, 6.38, 4.07], [6.81, 7.41, 9.34], [0.38, 5.61, 6.92], [0.49, 2.35, 7.8], [2.85, 2.67, 6.27], [1.22, 10.61, 1.06], [8.1, 9.11, 5.62], [10.25, 10.51, 7.52], [8.69, 6.1, 5.68], [2.71, 6.14, 9.27], [0.33, 4.28, 10.03], [9.33, 7.72, 8.05], [2.75, 10.15, 9.5], [3.98, 7.34, 2.33], [4.2, 7.78, 8.04]]}}, "density": {"method": "It's an input.", "g_per_cm3": 2.12}, "pressure": {"method": "The static pressure at that density, in r²SCAN+rVV10 by our DFT code.", "known_error": "It was within 1.5 GPa of VASP's in 19 films. It depends on the quench, and isn't a prediction of a deposited film's stress.", "gpa": -1.7}, "thermal_conductivity": {"method": "Calculated by the harmonic theory of Allen and Feldman, in r²SCAN+rVV10 without spin, by our plane-wave PAW DFT code. That relaxed the cell's atoms again at its volume, to 0.003 eV/Å, and found its force constants by perturbation theory, at 500 eV and the k-point (¼, ¼, ¼). They were interpolated to 4×4×4 wavevectors. The long-ranged forces of the Born charges are left out in this cell, where the filled and empty levels at that k-point, which may be a defect's, lie within 0.5 eV, and the levels there are smeared by 0.05 eV. A mode's diffusivity sums its couplings to the others by the heat flux, and we gave that sum's delta function a Gaussian's standard deviation of 1.9 meV, which is four spacings of the lower half of the modes. The modes have Bose–Einstein statistics, and the structure is frozen at every temperature. Anharmonicity, the long free paths of sound waves, any electrons' heat and a film's interfaces are left out.", "known_error": "It failed its check, and can read far too low. For 17 films of silicon nitride, silicon and carbon at room temperature, it gave a median 0.7 of the measured value, and 0.4 to 1.0 for eight in ten. It told them apart no better than one constant does. Hydrogenated silicon came out at a third of the measured value, and a bulk diamond-like carbon at under a tenth. Three carbon films read 0.8 to 1.5 at room temperature, and 0.4 to 0.9 at 100 K.", "cautions": ["Some of these results are doubtful; see the notes after them."], "at_300_k_w_per_m_k": 0.788, "along_x_y_and_z_at_300_k_w_per_m_k": [0.718, 0.732, 0.912], "by_temperature_w_per_m_k": {"100 K": 0.335, "150 K": 0.51, "200 K": 0.635, "250 K": 0.724, "300 K": 0.788, "400 K": 0.868, "500 K": 0.914, "600 K": 0.942}, "notes_on_the_results": {"cautions": ["In this cell, halving or doubling the Gaussian changes the value at 100 K by 13%."]}}, "run_times": ["r²SCAN+rVV10 relaxation, perturbation theory and Allen–Feldman sums in our DFT code (111 atoms): 553 s on 16 vCPUs (AMD EPYC)."]}